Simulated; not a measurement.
{"formula": "Sr2Rh4PtSn3", "space_group": "P-4m2", "property": "orbital make-up of the electronic states", "method": {"name": "r²SCAN, with Löwdin's projections of the states", "program": "our DFT code", "known_error": "In our tests on 61 crystals, our DFT code and VASP agreed within 0.05 eV on a centre and 1 point on a share nine times in ten, but another choice of orbitals often changes a share by 10 to 60% of itself, and typically moves a centre by 0.1 eV, or by 0.3 for an early metal's d and 0.7 for a metal's p."}, "notes": ["Our DFT code projects the states on free atoms' orbitals, made orthogonal by Löwdin's method, and our own script averages over energy, so counts and shares are approximate.", "A shell's centre is the mean energy of the middle 80% of its filled states, over all its element's atoms, and its marks are the means around their 10% and 90% points. Its count includes its share of the bonds, so a formally empty shell has one too.", "Energies are from the Fermi level, and states are counted down to −12 eV, or −17 for Sn 5s and Sn 5p. A shell may have gaps between its marks, so its centre is a mean and needn't be a level. Weight in a distant band can pull a mark far out, and the centre too.", "Densities of states are of both spins, and are converged to about 5%, except beside narrow peaks and in dips. Those at the Fermi level are averaged over about 0.1 eV, so beside a steep edge they take in its tail.", "The rest of the states lies in shells that aren't named, such as most elements' outer s, or in no orbital, as between the atoms. Most metals' empty p shells aren't projected on, so their neighbours' counts and shares take in part of that weight.", "The empty d shell of Sr is projected on for the shares, and not for the counts.", "The d shell of Sr is wide enough to take in part of the neighbours' states, so its weight at the Fermi level can be too high.", "These states are calculated without spin–orbit coupling, which would split Pt 5d and Sn 5p."], "values": {"filled_shells": {"Rh 4d": {"electrons_per_atom": 8.6, "centre_eV": -2.29, "lower_mark_eV": -4.0, "upper_mark_eV": -0.9}, "Pt 5d": {"electrons_per_atom": 9.1, "centre_eV": -3.07, "lower_mark_eV": -4.4, "upper_mark_eV": -0.8}, "Sn 5s": {"electrons_per_atom": 1.5, "centre_eV": -7.83, "lower_mark_eV": -8.8, "upper_mark_eV": -3.4}, "Sn 5p": {"electrons_per_atom": 2.8, "centre_eV": -3.07, "lower_mark_eV": -4.7, "upper_mark_eV": -0.7}}, "states_at_the_fermi_level_per_eV_per_atom": 0.36, "mean_states_per_eV_per_atom_in_ranges_from_the_fermi_level": {"−1.5 to 0 eV": 0.94, "−0.3 to 0 eV": 0.53, "0 to 0.3 eV": 0.44, "0 to 1.5 eV": 0.54}, "shares_at_the_fermi_level_percent": {"Rh 4d": 41, "Sn 5p": 22, "Pt 5d": 13, "Sr 4d": 12, "Sn 5s": 4, "the rest": 8}, "states_at_the_fermi_level_per_eV_per_atom_of_its_element": {"Sr 4d": 0.22, "Rh 4d": 0.37, "Pt 5d": 0.48, "Sn 5s": 0.047, "Sn 5p": 0.27}}, "structure": {"cell": {"a": 4.454, "c": 10.811}, "sites": [["Sr", "2g", 0, 0.5, 0.2526], ["Rh", "1a", 0, 0, 0], ["Rh", "1b", 0.5, 0.5, 0], ["Rh", "2g", 0, 0.5, 0.6297], ["Pt", "1c", 0.5, 0.5, 0.5], ["Sn", "1d", 0, 0, 0.5], ["Sn", "2g", 0, 0.5, 0.8726]], "relaxed_in": "r²SCAN", "starting_structure": "a calculated one from the Alexandria database"}, "ground_state": {"method": "r²SCAN", "program": "our DFT code", "energy_above_hull_meV_per_atom": 66, "magnetic_order": "none"}, "notes_on_the_results": {"notes": ["Within 1.5 eV of the Fermi level the density of states, per eV and atom and averaged over about 0.1 eV, is highest (1.62) at −1.35 eV. It stays above half of that from −2.63 to −0.73 eV, which reaches beyond those 1.5 eV. Within 1.5 eV of the Fermi level it is lowest (0.36) at +0.05 eV."]}, "run_times": {"this_property": ["Our DFT code, r²SCAN single point with density of states, 2 runs (10 atoms, 256 k-points, 1,350-point k-mesh for the density of states): 39 to 40 s each on 16 vCPUs (AMD EPYC).", "Of these, the runs added for the analysis of the shells (methods run: r²SCAN) used 11 vCPU-minutes.", "Of these, the runs added for the analysis of the Fermi level (methods run: r²SCAN) used 10 vCPU-minutes.", "A calculation may also rest on runs that weren't added for it."]}}